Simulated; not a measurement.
{"formula": "YbPa3O8", "space_group": "Pm-3m", "property": "band gap", "method": {"name": "HSE06, without phonons or spin–orbit coupling", "program": "dft", "known_error": "In our tests HSE06 and r²SCAN disagreed on which magnets are half-metals, as on Co₂MnSi and Co₂FeSi, and we have no test of one spin's gap against measurement."}, "notes": ["HSE06 exaggerates a metal's splitting of the spins, and can make a half-metal of one that really has no such gap, or no moments.", "The calculation keeps the crystal's symmetry, so it could miss a gap that needs orbitals or charges to order, or atoms to pair.", "The remaining notes are on the crystal's structure and ground state.", "Few compounds of Pa have been made, so a missing competing phase is likelier than usual.", "r²SCAN binds trivalent Yb too weakly, by about 0.6 eV for each Yb atom beyond its usual error, and divalent YbCl₂ by 0.4, in our tests against measurement. It also puts Yb's filled 4f levels too high, which narrows the gap of a compound of divalent Yb or closes it.", "A partly filled 5f shell has several states in r²SCAN, and a calculation can end in one that is up to 0.1 eV per atom above the lowest, with another gap and another ranking of the magnetic orders.", "r²SCAN can give a metal moments that are too large, or that the real one lacks, and can choose the wrong order."], "caution": "Some of these results are doubtful; see the notes after them.", "structure": {"cell": {"a": 5.401}, "sites": [["Yb", "1a", 0, 0, 0], ["Pa", "3c", 0, 0.5, 0.5], ["O", "8g", 0.2556, 0.2556, 0.2556]], "relaxed_in": "r²SCAN", "starting_structure": "a guess, made by putting other elements into another crystal's structure, and relaxing or resizing it with learned potentials"}, "values": {"band_gap_eV": 0.0, "gap_of_one_spin_eV": 5.03, "sizes_of_the_largest_moments_within_atomic_spheres_μB": {"Yb": 0.69, "Pa": 0.56}}, "ground_state": {"method": "r²SCAN", "program": "dft", "energy_above_hull_meV_per_atom": 0, "band_gap_eV": 0.0, "band_gap_with_spin_orbit_eV": 0.0, "magnetic_order": "ferrimagnetic", "kind_of_order_is_decided_in_this_method": false}, "notes_on_the_results": {"notes": ["It is a half-metal in HSE06: the minority spin has a gap of 5.03 eV, with the Fermi level about 4.4 eV above the gap's lower edge.", "HSE06's state is the lower of two that were found with the d or f orbitals filled differently, by 9 meV per atom.", "In r²SCAN it is a half-metal too.", "The remaining notes are on the crystal's structure and ground state.", "The ground state's moments on protactinium are the spins alone, without the orbital moments that spin–orbit coupling brings. The real moments on protactinium, and their order, may be quite different, or they may vanish.", "The magnetic order is undecided, since the lowest states are too close to rank with confidence.", "r²SCAN puts the filled 5f levels of protactinium too high and the empty ones too low, which can close a gap, and then makes its magnetic order unreliable. Such salts are usually insulators, so the real crystal may well have a gap.", "Spin–orbit coupling takes the ground state's density of states at the Fermi level from 0.59 to 0.87 per eV per atom. So large a change may come from a sharp peak, and is then unreliable."]}, "run_times": {"this_property": ["HSE06 single point with band energies, 2 runs (12 atoms, 5×5×5 k-mesh, bands at 6 k-points, spin-polarised): 7.8 to 25 min each on 16 vCPUs (Intel Xeon).", "PBEsol+U single point, 3 runs (12 atoms, 3×3×3 k-mesh, spin-polarised): 15 s to 4.6 min each on 4 vCPUs (Intel Xeon), summing to 5.8 min.", "PBEsol+U search for the lowest filling of the orbitals (12 atoms, 3×3×3 k-mesh, spin-polarised, light settings): 5.7 min on 4 vCPUs (Intel Xeon).", "PBEsol+U single point, with its SCF unconverged (12 atoms, 3×3×3 k-mesh, spin-polarised): 3.0 min on 4 vCPUs (Intel Xeon).", "HSE06 single point with band energies, with its SCF unconverged (12 atoms, 5×5×5 k-mesh, bands at 6 k-points, spin-polarised): 91 s on 16 vCPUs (Intel Xeon).", "Together these used 10 vCPU-hours."]}}